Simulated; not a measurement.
{"formula": "In3NpBr7", "space_group": "Cm", "property": "electric field gradients and quadrupole couplings", "method": {"name": "r²SCAN+U (U = 1 eV on Np)", "program": "dft", "known_error": "In our tests on 74 crystals, none a known magnet or with a U, 83 quadrupole couplings lay typically 10% from the measured ones, but small ones can be far off, and in four salts with nearly degenerate d orbitals Fe's Mössbauer splittings were mostly 1.6 to 3 times too large."}, "notes": ["The gradients are for atoms at rest. Vzz is the tensor's principal value of largest size. A coupling is the size of eQVzz/h, for the isotope's tabulated quadrupole moment Q (Stone, IAEA, INDC(NDS)-0833, 2021). A site's number counts its element's sites in the structure's order.", "Spin–orbit coupling is left out, which can move the gradients at and beside In and Np. In our tests it moved some heavy elements' by next to nothing, and Bi's in Bi₂Se₃ by over half.", "The gradients are those of the magnetic state, whose order, uneven filling of the orbitals or slight distortion can give a site a gradient or an asymmetry that the structure's symmetry forbids. Where it makes a site's atoms differ, the largest is given. An NQR line leaves out the hyperfine field of that order, which would split it.", "The remaining notes are on the crystal's structure and ground state.", "The ground state's moments on neptunium are the spins alone, without the orbital moments that spin–orbit coupling brings. The real moments on neptunium, and their order, may be quite different, or they may vanish.", "r²SCAN+U can choose the wrong magnetic order, or give one to a crystal that really has none."], "caution": "The crystal's structure or ground state is in some doubt; see the notes after the results.", "values": {"sites": {"In1": {"Vzz_1e21_V_per_m2": -2.29, "asymmetry": 0.4, "isotope": "115In", "quadrupole_coupling_size_MHz": 42.7, "highest_NQR_line_MHz": 7.02}, "In2": {"Vzz_1e21_V_per_m2": -6.54, "asymmetry": 0.35, "isotope": "115In", "quadrupole_coupling_size_MHz": 122, "highest_NQR_line_MHz": 20.1}, "Np": {"Vzz_1e21_V_per_m2": null}, "Br1": {"Vzz_1e21_V_per_m2": -14.8, "asymmetry": 0.25, "Vzz_axis": "at 83° to its shortest bond (to In)", "isotope": "79Br", "quadrupole_coupling_size_MHz": 110, "highest_NQR_line_MHz": 55.7}, "Br2": {"Vzz_1e21_V_per_m2": 16.1, "asymmetry": 0.06, "Vzz_axis": "towards a neighbouring Np", "isotope": "79Br", "quadrupole_coupling_size_MHz": 120, "highest_NQR_line_MHz": 60.1}, "Br3": {"Vzz_1e21_V_per_m2": 14.0, "asymmetry": 0.62, "Vzz_axis": "along a (towards a neighbouring Np)", "isotope": "79Br", "quadrupole_coupling_size_MHz": 105, "highest_NQR_line_MHz": 55.7}, "Br4": {"Vzz_1e21_V_per_m2": 11.1, "asymmetry": 0.48, "Vzz_axis": "towards a neighbouring Np", "isotope": "79Br", "quadrupole_coupling_size_MHz": 82.9, "highest_NQR_line_MHz": 43.0}, "Br5": {"Vzz_1e21_V_per_m2": 9.07, "asymmetry": 0.24, "Vzz_axis": "at 18° to its shortest bond (to Np)", "isotope": "79Br", "quadrupole_coupling_size_MHz": 67.7, "highest_NQR_line_MHz": 34.2}}}, "structure": {"cell": {"a": 11.463, "b": 9.544, "c": 9.234, "beta": 128.37}, "sites": [["In", "2a", 0, 0, 0], ["In", "4b", 0.0171, 0.3007, 0.423], ["Np", "2a", 0.434, 0, 0.8654], ["Br", "2a", 0.1049, 0, 0.49], ["Br", "2a", 0.2622, 0, -0.0181], ["Br", "2a", 0.6541, 0, 0.8237], ["Br", "4b", 0.1175, 0.3134, 0.1669], ["Br", "4b", 0.3669, 0.2705, 0.685]], "relaxed_in": "r²SCAN+U (U = 1 eV on Np)", "starting_structure": "a calculated one from the Alexandria database"}, "ground_state": {"method": "r²SCAN+U", "program": "dft", "energy_above_hull_meV_per_atom": 134, "magnetic_order": "antiferromagnetic"}, "notes_on_the_results": {"notes": ["In 10²¹ V/m², Vzz comes out as +10.9 (asymmetry 0.25) at Np. That isn't given as a value, since the f shell may be partly filled, and this calculation can't be relied on for which of its orbitals are filled.", "By Löwdin's projections, Br1's p orbital along the axis of Vzz holds 1.90 electrons, and the two across it 1.73 each on average; Br2's p orbital along the axis of Vzz holds 1.64 electrons, and the two across it 1.83 each on average; Br3's p orbital along the axis of Vzz holds 1.66 electrons, and the two across it 1.82 each on average. These counts move charge from anions to cations, so they compare only between sites with like neighbours, and to about 0.03 electron. In our tests an imbalance of under 0.2 electron followed the gradient poorly.", "The remaining notes are on the crystal's structure and ground state.", "The crystal's relaxation moved far from the starting structure.", "The spins lie 7.5 Å or more apart and hardly couple, so they would be paramagnetic at all but the lowest temperatures.", "The electrons with a U may settle in several states, and this is the lowest that a search found in this cell."]}, "run_times": {"this_property": ["r²SCAN+U single point with electric field gradients (22 atoms, 64 k-points, spin-polarised): 3.6 min on 16 vCPUs (Intel Xeon).", "r²SCAN+U single point (22 atoms, 64 k-points, spin-polarised): 3.2 min on 16 vCPUs (Intel Xeon).", "Together these used 1.8 vCPU-hours."]}}